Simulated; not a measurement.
{"formula": "TmNiSn", "space_group": "Pnma", "property": "Mössbauer parameters", "of": {"nucleus": "119Sn"}, "method": {"name": "r²SCAN", "program": "our DFT code", "known_error": "In our tests its isomer shifts missed 27 measured ones by 0.12 mm/s on average, and its splittings were typically a quarter off, and too large for tin(II)."}, "notes": ["The parameters are for atoms at rest. Velocities are for the γ ray of 23.87 keV. The splitting has the sign of eQVzz, for the excited level's tabulated quadrupole moment Q of −132 mb (Stone, IAEA, INDC(NDS)-0833, 2021).", "The isomer shift is against CaSnO₃ or SnO₂, from the density at the nucleus by a straight line that is fitted to the measured shifts of 27 sites. How well it ranks similar crystals hasn't been tested. Any hyperfine field from the 4f moments of Tm is left out.", "Spin–orbit coupling is left out, which can move the gradients at and beside Sn. In our tests it moved some heavy elements' by next to nothing, and Bi's in Bi₂Se₃ by over half.", "The remaining notes are on the crystal's structure and ground state.", "Tm is calculated as trivalent, with its 4f electrons held in the core, so their moment and levels are left out. Its PAW file is pslibrary's, regenerated with an added f projector that was set by agreement with VASP.", "The ground state's values with spin–orbit coupling are our DFT code's without it, plus the changes that VASP finds in r²SCAN, since our DFT code can't add it with our PAW files that hold 4f electrons in the core."], "values": {"sites": {"Sn": {"isomer_shift_mm_per_s": 1.62, "quadrupole_splitting_mm_per_s": -0.89, "Vzz_1e21_V_per_m2": 10.7, "asymmetry": 0.08, "Vzz_axis": "at 85° to its shortest bond (to Ni)"}}}, "structure": {"cell": {"a": 6.992, "b": 4.409, "c": 7.579}, "sites": [["Tm", "4c", 0.0132, 0.25, 0.2026], ["Ni", "4c", 0.298, 0.25, 0.9154], ["Sn", "4c", 0.1904, 0.25, 0.5871]], "relaxed_in": "r²SCAN", "starting_structure": "a calculated one from the Materials Project"}, "ground_state": {"method": "r²SCAN", "program": "our DFT code", "energy_above_hull_meV_per_atom": 0, "magnetic_order_without_4f_moments": "none"}, "notes_on_the_results": {"notes": ["By Löwdin's projections, Sn's valence shell holds 1.33 s and 3.26 p electrons, of which the p orbital along the axis of Vzz holds 1.04 electrons, and the two across it 1.11 each on average. These counts move charge from anions to cations, so they compare only between sites with like neighbours, and to about 0.03 electron. In our tests an imbalance of under 0.2 electron followed the gradient poorly. In a few test crystals an s electron was worth about +3.6 mm/s of shift, and a p electron −0.4."]}, "run_times": {"this_property": ["Our DFT code, r²SCAN single point with electric field gradients, 2 runs (12 atoms): 14 s (400 k-points) and 24 s (840 k-points) on 16 vCPUs (AMD EPYC).", "Our DFT code, r²SCAN single point (12 atoms, 400 k-points): 24 s on 16 vCPUs (AMD EPYC).", "Together these used 17 vCPU-minutes."]}}